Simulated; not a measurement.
{"title": "Dissociative adsorption, on bare Pd(111): MoCl₅ dissociates at its bond to Cl", "sort": "dissociative adsorption", "process": "Steps of this sort occur in chemical vapour and atomic layer deposition. These molecules and this surface are one of many combinations that were calculated for comparison, and need not be a working process.", "equation": "MoCl₅ → MoCl₄* + Cl*", "notation": "A star marks what is bound to the surface.", "surface": "bare Pd(111)", "molecules": ["MoCl₅, molybdenum pentachloride"], "series": [{"series": "on several surfaces: MoCl₅ dissociates at its bond to Cl", "what_changes": "the surface", "here": "bare Pd(111)"}, {"series": "on bare Pd(111): MCl₅ dissociates at its bond to Cl", "what_changes": "the central atom M", "here": "Mo"}, {"series": "on bare Pd(111): a precursor of Mo dissociates at its bond to Cl", "what_changes": "the rest of the precursor", "here": "MoCl₅"}], "method": {"slab": "The slab was cut from the bulk crystal, with 4 atomic layers. The lowest 2 are held at the bulk's places. The cell has r²SCAN+rVV10's own lattice constants. For this record DFT relaxed all but the 32 held atoms of the slab's 64 (Pd₆₄), in a periodic cell of 11.00 by 11.00 Å at 120° (1.05 nm²) that is 25 Å high.", "dft": "Plane-wave PAW DFT in our DFT code, with a cutoff of 510 eV (around which the plane waves fade out), a 3×3 mesh of k-points shifted from Γ by 0.5 and 0.5 of a step, Gaussian smearing of 0.2 eV and a dipole correction. Each gas is one molecule in a box, at the same cutoff. Structures were converged on r²SCAN+rVV10's own forces, to 0.03 eV/Å unless a doubt says otherwise, by our optimiser, in which a learned potential only chooses the next point. Each energy is then a single point with a search for lower electronic states, magnetic ones included. That search keeps the metal's magnetic order.", "search": "Paths were searched with the potential PET-MAD (PET-MAD-S 1.6, learned from r²SCAN without spin), with D3(BJ) added. From 6 choices of reacting atoms it relaxed 213 poses with the bonds half made, tried to climb from 32 of them to saddles, and drove the bonds from 20 other starts, and found 42 paths, repeats included. The choices were of these sorts: over one Pd atom; with the molecule's Mo brought to a Pd atom bonded to nine Pd, and its Cl to a Pd atom bonded to nine Pd; with only the ligand brought to a Pd atom bonded to nine Pd. A second learned potential made 184 further searches for saddles and relaxed 200 poses of the adsorbed gas. 10 of the lowest paths were then tried in DFT. The record gives one that runs downhill from the gas if there is one, and otherwise the lowest, preferring those without side reactions. Each saddle has a negative curvature in DFT, and was followed down on both sides. A lower path, or another reaction altogether, may exist. Any barrier between the gas and the path's start wasn't searched for in DFT.", "zero_point_terms": "They are harmonic, from the vibrations of 7 atoms at and around the reacting bonds, with all the others held. Each is for r²SCAN+rVV10's own states, and needn't suit a method whose value is between others.", "warnings": "The optimiser's points go through the program's interface for dynamics, which can warn of a trajectory's energy whenever the search jumps to an unrelated structure. A real change of electronic state at a given structure shows against its single point, and is then listed as a doubt."}, "known_errors": ["This sort of step missed our check against measurements. Against 10 barriers from the gas to the dissociation of H₂, CH₄ and NH₃ on elemental metals, derived from experiments, r²SCAN+rVV10 was off by 0.34 eV on average (55% of their mean size), and too low in 9. Of 24 differences over 0.3 eV between those cases, r²SCAN+rVV10 had the right sign in 24, and was off by 0.26 eV (35%) on average. Most of the references are for a rigid face, where ours relaxes. That of H₂ on Ru is on the way in from the gas, where ours is a later saddle. No precursor was checked.", "In 97 random steps of this kind, searched with one potential, a second search with twice the tries found a path more than 0.1 eV lower, or one with no barrier, in 16, where barriers averaged 0.9 eV. Three slower ones hadn't ended, and neither search can find a mechanism that wasn't among its routes.", "On our structures, mostly of non-metals, VASP's single points repeated 133 of r²SCAN+rVV10's barriers to 0.008 eV on average (1% of their mean size), and 159 reaction energies to 0.012 eV (1%). A finer k-mesh moved such values by under 0.01 eV on average (under 1%), and by 0.17 eV at most.", "Energies are electronic ones, extrapolated to no smearing, with no zero-point, thermal or entropy terms and no spin–orbit coupling. They hold for this slab and coverage, and the slab's size wasn't varied for this case."], "doubts": ["Some of these results are doubtful; see the notes after them."], "reacting_bonds": {"site_and_mechanism": "with only the ligand brought to a Pd atom bonded to nine Pd", "bonds_to_break": ["Mo65–Cl67"], "pairs_that_the_search_drew_together": ["Cl67–Pd53"]}, "outcome": "Two saddles were found on the path.", "values": [{"quantity": "barrier", "definition": "The energy of saddle 1 less that of the adsorbed complex. It's the path's largest rise from a minimum to a later saddle. The path itself starts 0.08 eV above the latter, and no barrier between those two was calculated.", "eV": {"r²SCAN+rVV10": 0.13, "rev-vdW-DF2": 0.1, "RPBE": 0.12}, "agreement": "The slab's 2 methods with dispersion span 0.03 eV, or 23% of r²SCAN+rVV10's value.", "zero_point_term_to_add_eV": {"r²SCAN+rVV10": -0.01}}, {"quantity": "saddle's energy from the gas", "definition": "The energy of saddle 1 less that of the reactants apart. It's negative where the saddle lies below the gas's level.", "eV": {"r²SCAN+rVV10": -3.78, "rev-vdW-DF2": -3.13, "RPBE": -0.82}, "agreement": "The slab's 2 methods with dispersion agree on the sign, and span 0.65 eV, or 17% of r²SCAN+rVV10's value. RPBE, without dispersion, has the same sign as r²SCAN+rVV10.", "zero_point_term_to_add_eV": {"r²SCAN+rVV10": 0.0}}, {"quantity": "reverse barrier", "definition": "The energy of saddle 1 less that of the path's end. It's the largest such rise on the way back from the path's end.", "eV": {"r²SCAN+rVV10": 0.19, "rev-vdW-DF2": 0.18, "RPBE": 0.19}, "agreement": "The slab's 2 methods with dispersion span 0.01 eV, or 5% of r²SCAN+rVV10's value.", "zero_point_term_to_add_eV": {"r²SCAN+rVV10": 0.0}}, {"quantity": "adsorption energy", "definition": "The energy of the adsorbed complex less that of the reactants apart. It's negative where the gas binds, before it reacts. Only places near the reacting sites were searched.", "eV": {"r²SCAN+rVV10": -3.91, "rev-vdW-DF2": -3.24, "RPBE": -0.94}, "agreement": "The slab's 2 methods with dispersion agree on the sign, and span 0.67 eV, or 17% of r²SCAN+rVV10's value. RPBE, without dispersion, has the same sign as r²SCAN+rVV10.", "zero_point_term_to_add_eV": {"r²SCAN+rVV10": 0.01}}, {"quantity": "reaction energy", "definition": "The energy of the path's end less that of the reactants apart. It's negative where the step releases energy. The product is the minimum in which this path ends, and may not be the lowest.", "eV": {"r²SCAN+rVV10": -3.97, "rev-vdW-DF2": -3.32, "RPBE": -1.01}, "agreement": "The slab's 2 methods with dispersion agree on the sign, and span 0.65 eV, or 16% of r²SCAN+rVV10's value. RPBE, without dispersion, has the same sign as r²SCAN+rVV10.", "zero_point_term_to_add_eV": {"r²SCAN+rVV10": 0.0}}, {"quantity": "reaction energy to the lowest product found", "definition": "The same equation's energy, to the lowest product of a separate search over sites and conformers, which a learned potential proposed and DFT relaxed. No path to that product was calculated. This case's series take this value. Its route or site, before it relaxed: with only the ligand brought to a Pd atom bonded to nine Pd. In it Mo65 is bonded to Cl66, Cl68, Cl70, Cl69, Pd57, Pd56, Pd53 and Pd60; Cl67 is bonded to Pd50, Pd49 and Pd54.", "eV": {"r²SCAN+rVV10": -4.14, "rev-vdW-DF2": -3.47, "RPBE": -0.99}, "agreement": "The slab's 2 methods with dispersion agree on the sign, and span 0.67 eV, or 16% of r²SCAN+rVV10's value. RPBE, without dispersion, has the same sign as r²SCAN+rVV10."}], "rate_constants": {"about": "log₁₀ of rates in s⁻¹ over one saddle at one site, by harmonic transition-state theory. Each takes its method's energies, and r²SCAN+rVV10's quantum vibrations of the atoms that the zero-point terms cover, with those under 50 cm⁻¹ raised to that. The spread is that of the methods with dispersion. It isn't the whole error, since tunnelling, other paths, anharmonic motion and the other atoms' entropy are left out. None is given where a barrier is too low for the theory, or from a molecule that the method binds by under 3kT. They haven't been checked against measurements, and aren't rates of growth or etching.", "tables": [{"of": "From the adsorbed complex over saddle 1. The molecule can desorb instead, so this doesn't rank gases by how readily they react.", "rates": [{"celsius": 100, "log10_per_second": {"r²SCAN+rVV10": 11.0, "rev-vdW-DF2": 11.5, "RPBE": 11.3}, "spread_in_decades": 0.5}, {"celsius": 200, "log10_per_second": {"r²SCAN+rVV10": 11.4, "rev-vdW-DF2": 11.8, "RPBE": 11.6}, "spread_in_decades": 0.4}, {"celsius": 300, "log10_per_second": {"r²SCAN+rVV10": 11.7, "rev-vdW-DF2": 12.0, "RPBE": 11.8}, "spread_in_decades": 0.3}, {"celsius": 400, "log10_per_second": {"r²SCAN+rVV10": 11.9, "rev-vdW-DF2": 12.1, "RPBE": 12.0}, "spread_in_decades": 0.2}]}, {"of": "Backwards from the path's end over saddle 1.", "rates": [{"celsius": 100, "log10_per_second": {"r²SCAN+rVV10": 9.8, "rev-vdW-DF2": 9.9, "RPBE": 9.9}, "spread_in_decades": 0.1}, {"celsius": 200, "log10_per_second": {"r²SCAN+rVV10": 10.4, "rev-vdW-DF2": 10.5, "RPBE": 10.4}, "spread_in_decades": 0.1}, {"celsius": 300, "log10_per_second": {"r²SCAN+rVV10": 10.7, "rev-vdW-DF2": 10.8, "RPBE": 10.7}, "spread_in_decades": 0.1}, {"celsius": 400, "log10_per_second": {"r²SCAN+rVV10": 11.0, "rev-vdW-DF2": 11.0, "RPBE": 11.0}, "spread_in_decades": 0.0}]}]}, "notes": ["Where two minima follow each other on the path, the saddle between them wasn't located. They can differ in conformation or in bonding.", "In the potential, 1 of the 42 paths that were found reached the product with no saddle.", "In rev-vdW-DF2 the atoms' moments differ much from r²SCAN+rVV10's in the surface before the step, saddle 1, saddle 2, intermediate 2, the path's end and the adsorbed complex.", "In RPBE the atoms' moments differ much from r²SCAN+rVV10's in the surface before the step, saddle 1, saddle 2, intermediate 2, the path's end and the adsorbed complex."], "states": {"about": "All of these are r²SCAN+rVV10's, unless a key names another method. An atom's number is its place in the cell, and a bonded neighbour is any atom within about 1.3 times the sum of the covalent radii, which at a saddle can be a mere contact. Energies count from the surface before the step, with any arriving gas far away. An imaginary wavenumber is from DFT's curvature along a direction that the optimiser's model gave, so its size is a lower limit. Atoms' moments are Hirshfeld's. Where a molecule has no bound empty level, its LUMO is a state of its box. A d band's centre is taken from 10 eV below the Fermi level to 5 eV above. The dipole is the whole cell's, and is positive where its positive end is on top.", "in_order": [{"state": "the surface before the step", "is": "a minimum", "bonded_neighbours_Å": {"Pd53": "9 Pd at 2.75 to 2.76"}, "bader_charges_e": {"Pd53": -0.04}, "moments_muB": {"cell": 25.02, "Pd53": 0.33}, "work_function_eV": 5.27, "d_band_centres_from_the_fermi_level_eV": {"Pd53": -1.94}, "cell's_moment_by_method_muB": {"r²SCAN+rVV10": 25.0, "rev-vdW-DF2": 0.0, "RPBE": 0.0}, "dipole_e_Å": 0.0}, {"state": "the arriving gas", "is": "a molecule of MoCl₅", "lengths_Å": {"Mo65–Cl67": 2.31}, "bonded_neighbours_Å": {"Mo65": "Cl70 2.22, Cl69 2.23, Cl66 2.24, Cl68 2.31, Cl67 2.31", "Cl67": "Mo65 2.31"}, "bader_charges_e": {"Mo65": 2.08, "Cl67": -0.46}, "moments_muB": {"molecule": 1.0, "Mo65": 0.79}, "homo_lumo_gap_eV": {"r²SCAN+rVV10": 0.49}}, {"state": "the adsorbed complex", "is": "a minimum off the path, the lowest that was found with the gas whole, which may lie at another site", "energy_eV": -3.91, "lengths_Å": {"Mo65–Cl67": 2.47, "Mo65–Pd53": 2.64, "Mo65–Pd52": 2.65}, "bonded_neighbours_Å": {"Pd52": "Cl68 2.60, Mo65 2.65, 9 Pd at 2.71 to 2.82", "Pd53": "Cl67 2.60, Mo65 2.64, 9 Pd at 2.71 to 2.82", "Mo65": "Cl70 2.31, Cl66 2.45, Cl69 2.46, Cl68 2.47, Cl67 2.47, Pd53 2.64, Pd52 2.65, Pd49 2.66", "Cl67": "Mo65 2.47, Pd54 2.59, Pd53 2.60"}, "bader_charges_e": {"Pd52": 0.01, "Pd53": 0.01, "Mo65": 1.69, "Cl67": -0.47, "sum over the atoms from the gas": -0.62}, "moments_muB": {"cell": 25.03, "Pd52": 0.1, "Pd53": 0.1, "Mo65": 1.04, "Cl67": 0.06}, "work_function_eV": 5.86, "dipole_e_Å": -0.34, "other_bonds_since_the_reactants": "Pd49–Mo65, Pd49–Cl66, Pd52–Mo65, Pd52–Cl68, Pd53–Mo65, Pd54–Cl67, Pd56–Cl69 and Pd64–Cl68 formed"}, {"state": "the path's start", "is": "a minimum", "energy_eV": -3.83, "lengths_Å": {"Mo65–Cl67": 2.5, "Cl67–Pd53": 2.45}, "other_bonds_since_the_reactants": "Pd49–Mo65, Pd49–Cl66, Pd50–Cl68, Pd52–Cl66, Pd53–Mo65, Pd54–Mo65, Pd54–Cl70 and Pd58–Cl70 formed"}, {"state": "saddle 1", "is": "a saddle", "energy_eV": -3.78, "lengths_Å": {"Mo65–Cl67": 3.05, "Cl67–Pd53": 2.53}, "imaginary_wavenumber_per_cm": 53, "bonded_neighbours_Å": {"Pd53": "Cl67 2.53, Mo65 2.55, 9 Pd at 2.73 to 2.84", "Mo65": "Cl69 2.29, Cl68 2.37, Cl70 2.45, Cl66 2.45, Pd53 2.55, Pd49 2.67, Pd54 2.67", "Cl67": "Pd56 2.51, Pd57 2.51, Pd53 2.53"}, "bader_charges_e": {"Pd53": -0.02, "Mo65": 1.66, "Cl67": -0.45, "sum over the atoms from the gas": -0.64}, "moments_muB": {"cell": 24.7, "Pd53": 0.13, "Mo65": 1.03, "Cl67": 0.05}, "work_function_eV": 5.77, "dipole_e_Å": -0.29, "other_bonds_since_the_reactants": "Pd49–Mo65, Pd49–Cl66, Pd50–Cl68, Pd52–Cl66, Pd53–Mo65, Pd54–Mo65, Pd54–Cl70, Pd56–Cl67 and 2 more formed"}, {"state": "intermediate 1", "is": "a minimum", "energy_eV": -3.79, "lengths_Å": {"Mo65–Cl67": 3.52, "Cl67–Pd53": 2.58}, "other_bonds_since_the_reactants": "Pd49–Mo65, Pd49–Cl66, Pd50–Cl68, Pd52–Cl66, Pd53–Mo65, Pd54–Mo65, Pd54–Cl70, Pd56–Cl67 and 2 more formed"}, {"state": "saddle 2", "is": "a saddle", "energy_eV": -3.78, "lengths_Å": {"Mo65–Cl67": 3.81, "Cl67–Pd53": 2.89}, "imaginary_wavenumber_per_cm": 42, "bonded_neighbours_Å": {"Pd53": "Mo65 2.51, 9 Pd at 2.75 to 2.84", "Mo65": "Cl69 2.27, Cl68 2.35, Cl66 2.46, Cl70 2.47, Pd53 2.51, Pd54 2.63, Pd49 2.65", "Cl67": "Pd56 2.39, Pd57 2.39"}, "bader_charges_e": {"Pd53": -0.05, "Mo65": 1.63, "Cl67": -0.41, "sum over the atoms from the gas": -0.64}, "moments_muB": {"cell": 24.59, "Pd53": 0.11, "Mo65": 0.97, "Cl67": 0.07}, "work_function_eV": 5.66, "dipole_e_Å": -0.22, "other_bonds_since_the_reactants": "Pd49–Mo65, Pd49–Cl66, Pd50–Cl68, Pd52–Cl66, Pd53–Mo65, Pd54–Mo65, Pd54–Cl70, Pd56–Cl67 and 2 more formed"}, {"state": "intermediate 2", "is": "a minimum", "energy_eV": -3.95, "lengths_Å": {"Mo65–Cl67": 4.7, "Cl67–Pd53": 3.75}, "bonded_neighbours_Å": {"Pd53": "Mo65 2.48, 9 Pd at 2.75 to 2.80", "Mo65": "Cl69 2.27, Cl68 2.37, Cl66 2.46, Cl70 2.47, Pd53 2.48, Pd54 2.64, Pd49 2.66", "Cl67": "Pd60 2.43, Pd57 2.47, Pd56 2.47"}, "bader_charges_e": {"Pd53": -0.11, "Mo65": 1.61, "Cl67": -0.4, "sum over the atoms from the gas": -0.69}, "moments_muB": {"cell": 25.1, "Pd53": 0.14, "Mo65": 0.96, "Cl67": 0.1}, "work_function_eV": 5.62, "dipole_e_Å": -0.2, "other_bonds_since_the_reactants": "Pd49–Mo65, Pd49–Cl66, Pd50–Cl68, Pd52–Cl66, Pd53–Mo65, Pd54–Mo65, Pd54–Cl70, Pd56–Cl67 and 3 more formed"}, {"state": "the path's end", "is": "a minimum", "energy_eV": -3.97, "lengths_Å": {"Mo65–Cl67": 4.82, "Cl67–Pd53": 3.77}, "bonded_neighbours_Å": {"Pd53": "Mo65 2.53, 9 Pd at 2.74 to 2.79", "Mo65": "Cl69 2.27, Cl68 2.38, Cl66 2.45, Cl70 2.50, Pd54 2.50, Pd53 2.53, Pd49 2.77", "Cl67": "Pd60 2.42, Pd56 2.46, Pd57 2.49"}, "bader_charges_e": {"Pd53": -0.08, "Mo65": 1.59, "Cl67": -0.4, "sum over the atoms from the gas": -0.71}, "moments_muB": {"cell": 25.0, "Pd53": 0.15, "Mo65": 0.94, "Cl67": 0.11}, "work_function_eV": 5.66, "dipole_e_Å": -0.22, "other_bonds_since_the_reactants": "Pd49–Mo65, Pd49–Cl66, Pd50–Cl68, Pd52–Cl66, Pd53–Mo65, Pd54–Mo65, Pd56–Cl67, Pd57–Cl67 and 2 more formed"}]}, "structures": {"about": "Positions in Å of the reacting groups and the atoms that hold them, with the vacuum along +z. The slab is periodic in its plane, so two bonded atoms may be printed a cell apart. The minima and saddles are r²SCAN+rVV10's.", "the path's start": "Pd49 -0.01 6.38 12.74; Pd50 -1.39 8.74 12.82; Pd52 1.34 3.94 12.76; Pd53 2.75 6.35 12.69; Pd54 1.35 8.73 12.75; Pd56 4.12 3.94 12.74; Pd57 5.53 6.37 12.74; Pd58 4.14 8.78 12.76; Pd59 2.73 11.15 12.73; Pd60 6.87 3.98 12.71; Mo65 1.46 7.07 14.84; Cl66 0.41 4.85 14.93; Cl67 3.64 5.83 14.91; Cl68 -0.65 8.28 15.06; Cl69 1.51 7.04 17.14; Cl70 2.83 9.11 14.93", "saddle 1": "Pd49 -0.01 6.37 12.73; Pd50 -1.37 8.73 12.84; Pd52 1.34 3.94 12.76; Pd53 2.72 6.37 12.71; Pd54 1.36 8.74 12.73; Pd56 4.13 3.91 12.76; Pd57 5.55 6.38 12.76; Pd58 4.14 8.78 12.76; Pd59 2.74 11.14 12.73; Pd60 6.89 3.97 12.71; Mo65 1.48 7.08 14.82; Cl66 0.53 4.82 14.95; Cl67 4.12 5.56 14.65; Cl68 -0.55 8.26 15.11; Cl69 1.88 6.85 17.07; Cl70 2.96 9.03 14.95", "saddle 2": "Pd49 -0.01 6.37 12.71; Pd50 -1.39 8.74 12.82; Pd52 1.35 3.95 12.78; Pd53 2.74 6.36 12.84; Pd54 1.36 8.74 12.70; Pd56 4.13 3.90 12.75; Pd57 5.56 6.38 12.75; Pd58 4.13 8.77 12.78; Pd59 2.74 11.13 12.74; Pd60 6.90 3.96 12.71; Mo65 1.41 7.16 14.81; Cl66 0.43 4.90 14.94; Cl67 4.69 5.23 14.66; Cl68 -0.61 8.31 15.13; Cl69 2.31 6.65 16.84; Cl70 2.86 9.15 14.93", "the path's end": "Pd49 0.00 6.37 12.76; Pd50 -1.41 8.74 12.81; Pd52 1.35 3.97 12.82; Pd53 2.75 6.38 12.75; Pd54 1.35 8.74 12.61; Pd56 4.09 3.96 12.77; Pd57 5.50 6.38 12.78; Pd58 4.15 8.73 12.74; Pd59 2.75 11.06 12.84; Pd60 6.91 3.94 12.75; Mo65 1.61 7.45 14.74; Cl66 0.84 5.14 15.01; Cl67 5.56 4.69 14.61; Cl68 -0.60 8.24 15.12; Cl69 3.27 6.97 16.21; Cl70 2.40 9.81 14.99"}, "notes_on_the_results": {"doubts": ["r²SCAN+rVV10 makes this slab magnetic, which is probably an artefact of the functional, and an adsorbate that quenches its moments pays for that."]}, "run_times": ["search for the step's paths with the learned potential PET-MAD and D3(BJ) (70 atoms): 1,416 s on 16 vCPUs (AMD EPYC).", "first guesses at the step's saddles with the learned potential PET-MAD and D3(BJ) (70 atoms): 256 s on 16 vCPUs (Intel Xeon).", "searches for saddles and their ends with a learned potential, and not DFT, 3 runs (70 atoms): 7 to 75 s each on one shared H100.", "turning groups about their bonds, with no energies: 2 s on 4 vCPUs (Intel Xeon).", "relaxations with a learned potential, and not DFT, 2 runs (70 atoms): 26 to 40 s each on one shared H100.", "checks of the proposed structures with the learned potential PET-MAD and D3(BJ), 2 runs (70 atoms): 14 to 79 s each on 8 vCPUs (AMD EPYC).", "r²SCAN+rVV10 relaxation in our DFT code, with the learned potential PET-MAD choosing the steps (64 atoms): 382 s on 16 vCPUs (AMD EPYC).", "r²SCAN+rVV10 single point in our DFT code, with a search for lower electronic states (64 atoms): 393 s on 16 vCPUs (AMD EPYC).", "r²SCAN+rVV10 relaxation of a molecule in our DFT code, with the learned potential PET-MAD choosing the steps (6 atoms): 71 s on 8 vCPUs (AMD EPYC).", "r²SCAN+rVV10 single point of a molecule in our DFT code, with a search for lower electronic states (6 atoms): 48 s on 8 vCPUs (AMD EPYC).", "r²SCAN+rVV10 search for saddles and their ends in our DFT code, with the learned potential PET-MAD choosing the steps (70 atoms): 26,989 s on 32 vCPUs (Intel Xeon).", "r²SCAN+rVV10 single point in our DFT code, with a search for lower electronic states, 14 runs (70 atoms): 192 to 756 s each on 32 vCPUs (AMD EPYC, Intel Xeon).", "r²SCAN+rVV10 relaxation in our DFT code, with the learned potential PET-MAD choosing the steps, 8 runs (70 atoms): 277 to 1,029 s each on 32 vCPUs (AMD EPYC, AMD EPYC 9755, Intel Xeon).", "search for the lowest product with the learned potential PET-MAD and D3(BJ) (70 atoms): 303 s on 16 vCPUs (AMD EPYC).", "rev-vdW-DF2 single point in our DFT code, with a search for lower electronic states (70 atoms): 457 s on 32 vCPUs (Intel Xeon).", "RPBE single point in our DFT code, with a search for lower electronic states (70 atoms): 175 s on 32 vCPUs (AMD EPYC).", "rev-vdW-DF2 single point of a molecule in our DFT code, with a search for lower electronic states (6 atoms): 30 s on 8 vCPUs (AMD EPYC).", "RPBE single point of a molecule in our DFT code, with a search for lower electronic states (6 atoms): 20 s on 8 vCPUs (AMD EPYC).", "rev-vdW-DF2 single point in our DFT code, with a search for lower electronic states (64 atoms): 438 s on 16 vCPUs (Intel Xeon).", "RPBE single point in our DFT code, with a search for lower electronic states (64 atoms): 645 s on 16 vCPUs (Intel Xeon).", "rev-vdW-DF2 single points on 5 structures in our DFT code, with a search for lower electronic states (70 atoms): 1,758 s on 32 vCPUs (AMD EPYC).", "RPBE single points on 5 structures in our DFT code, with a search for lower electronic states (70 atoms): 689 s on 32 vCPUs (AMD EPYC).", "r²SCAN+rVV10 force constants by finite differences in our DFT code, 5 runs (70 atoms): 1,000 to 3,717 s each on 32 vCPUs (AMD EPYC, Intel Xeon).", "r²SCAN+rVV10 force constants by finite differences in our DFT code (6 atoms): 450 s on 8 vCPUs (Intel Xeon).", "r²SCAN+rVV10 force constants by finite differences in our DFT code (64 atoms): 936 s on 16 vCPUs (AMD EPYC 9755)."]}